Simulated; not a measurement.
{"material": "amorphous AlTaO₄ on Si₃Ge", "family": "amorphous insulators on silicon, germanium and other cubic channels", "design": {"channel": "Si3Ge", "host": "Al", "guest": "Ta", "share": 0.5, "nitrogen": 0}, "what": "one periodic stack of amorphous AlTaO₄ and Si₃Ge(001), with two interfaces", "formula": "Al20Ta20Ge24O96Si64", "method": "A stack is periodic, with two abrupt interfaces on Si₃Ge(001), and has no native oxide, interlayer, hydrogen or fixed charge. The insulator has just enough extra anions to take the electrons of the faces' cut bonds. The channel is an unstrained, ordered cell of eight atoms, and not a random alloy. The insulator was melted and quenched between the faces by the learned potential PET-MAD, with every mass set to 25 u, under restraints that keep the channel whole, its back bonds free of anions, the anions apart and the film unpolarised. Then r²SCAN relaxed it for up to about eight steps at one k-point, with the channel's inner planes held, and lined up the two sides by the potentials at their atoms. The insulator's edges are medians over 6 cells of the glass alone, which PET-MAD quenched and r²SCAN relaxed. They are from PBE0 with 1/ε∞ of exact exchange, in one snapshot of PET-MAD's zero-point and 300 K vibrations. The channel's edges are HSE06's at r²SCAN's lattice, with the valence edge raised as spin–orbit coupling raises r²SCAN's. The code is our DFT code, but for the channel's lattice and spin–orbit shift and the glass's ε∞, which are VASP's.", "check_against_measurements": {"summary": "This method failed its check, against internal photoemission from one group on 12 channels and photoemission from seven groups on silicon. Between channels, a change in the insulator's conduction edge over the channel's valence edge was 0.68 eV off (root mean square), where 0.5 was allowed and predicting no change gives 0.70. A change of insulator was 0.69 eV off for electrons, against 0.64, and 0.87 for holes, against 0.92. Without silica, both were about twice as far off as predicting no change. Against internal photoemission, the conduction edges of insulators other than silica lay 0.5 eV too low on silicon, on average, and 0.5 eV too high on germanium. Barriers for holes were 0.7 eV too high on average, and Al₂O₃'s and HfO₂'s on silicon 0.9 to 2.3 eV too high. Nine of the alloy channels weren't compared, SiGe among them. The channel's gap, which the barrier for electrons subtracts, is unchecked, as are the density, the permittivity and the bonds.", "properties": {}}, "caveats": ["The potential feels no long-range field, and it sets where the ions near the interface end up, and so the interface's dipole. Melting eight pairs again in r²SCAN moved their mean barriers by up to 0.7 eV, and the standard errors leave that out.", "A stack has a gap if r²SCAN gives it over 0.3 eV at its one k-point. The others are averaged in, and the mean is unsound if they are the majority.", "By our own rule, a cell is partly crystallised if its cations' strongest Bragg peak is over half a perfect crystal's. Glassy ones have 0.15 to 0.4 of it, and some lie between.", "The hybrid's gaps of these glasses can miss those of real films by about 2 eV either way. Silica's is 9.9 eV against a measured 8.9 (Afanas'ev and Stesmans, 2000)."], "against_photoemission": "This very pair wasn't compared. In the check's Al₂O₃ on Si, the insulator's conduction edge over the channel's valence edge is 1.37 eV below the median of 4 series of measurements (whose values span 0.6 eV), and the barrier for holes is 1.87 eV above the median of 6 series of measurements (whose values span 1.0 eV). In the check's Al₂Hf₂O₇ on Si, the insulator's conduction edge over the channel's valence edge is 0.76 eV below one group's measured value, and the barrier for holes is 1.77 eV above one group's measured value. In the check's AlLaO₃ on Si, the insulator's conduction edge over the channel's valence edge is within 0.1 eV of one group's measured value, and the barrier for holes is 0.36 eV above what follows from that group's gap of the insulator. In the check's Ta₂O₅ on Si, the barrier for holes is 0.53 eV above one group's measured value. This design may miss by another amount.", "this_stack": {"electron_barrier_ev": 1.101, "hole_barrier_ev": 4.345, "r2scan_gap_at_one_k_point_ev": 1.105}, "mean_of_all_stacks": {"electron_barrier_ev": 1.028, "hole_barrier_ev": 4.418, "percent_with_a_gap": 90.0}, "partly_crystallised": false, "strongest_bragg_peak_of_the_cations": 0.278, "mean_atom_of_the_channel_faces": {"bonds_to_insulator_anions": 2.0, "bonds_to_insulator_cations": 0.0, "bonds_along_the_face": 0.0, "share_with_under_four_bonds": 0.0}, "largest_force_left_ev_angstrom": 0.127, "quench_ps": 13.8, "structure_from_learned_potential": {"lattice_angstrom": [[10.99, 0.0, 0.0], [0.0, 10.99, 0.0], [0.0, 0.0, 31.677]], "sites_fractional": [["Si", 0.0232, 0.0246, 0.4249], ["Si", 0.2279, 0.226, 0.4301], ["Si", 0.0084, 0.5247, 0.429], ["Si", 0.2061, 0.7379, 0.4377], ["Si", 0.5224, 0.0254, 0.4371], ["Si", 0.7405, 0.2198, 0.4386], ["Si", 0.5062, 0.5196, 0.4379], ["Si", 0.7168, 0.7224, 0.4361], ["Ge", 0.1197, 0.3748, 0.3901], ["Si", 0.3807, 0.1263, 0.3915], ["Ge", 0.1238, 0.8732, 0.3869], ["Si", 0.3688, 0.6348, 0.396], ["Ge", 0.6227, 0.3709, 0.3974], ["Si", 0.871, 0.1274, 0.3886], ["Ge", 0.6167, 0.8721, 0.3938], ["Si", 0.8656, 0.6321, 0.3899], ["Si", 0.9966, 0.2507, 0.3461], ["Ge", 0.2574, 0.0011, 0.3463], ["Si", 0.9942, 0.7487, 0.3458], ["Ge", 0.2527, 0.5033, 0.3485], ["Si", 0.5016, 0.2522, 0.3484], ["Ge", 0.747, 0.9947, 0.3475], ["Si", 0.4933, 0.7502, 0.3487], ["Ge", 0.7467, 0.4955, 0.3485], ["Si", 0.1236, 0.1264, 0.3036], ["Si", 0.3764, 0.3736, 0.3036], ["Si", 0.1236, 0.6264, 0.3036], ["Si", 0.3764, 0.8736, 0.3036], ["Si", 0.6236, 0.1264, 0.3036], ["Si", 0.8764, 0.3736, 0.3036], ["Si", 0.6236, 0.6264, 0.3036], ["Si", 0.8764, 0.8736, 0.3036], ["Si", 0.9986, 0.0014, 0.2612], ["Si", 0.2514, 0.2486, 0.2612], ["Si", 0.9986, 0.5014, 0.2612], ["Si", 0.2514, 0.7486, 0.2612], ["Si", 0.4986, 0.0014, 0.2612], ["Si", 0.7514, 0.2486, 0.2612], ["Si", 0.4986, 0.5014, 0.2612], ["Si", 0.7514, 0.7486, 0.2612], ["Ge", 0.1236, 0.3736, 0.2178], ["Si", 0.3764, 0.1264, 0.2178], ["Ge", 0.1236, 0.8736, 0.2178], ["Si", 0.3764, 0.6264, 0.2178], ["Ge", 0.6236, 0.3736, 0.2178], ["Si", 0.8764, 0.1264, 0.2178], ["Ge", 0.6236, 0.8736, 0.2178], ["Si", 0.8764, 0.6264, 0.2178], ["Si", 0.9986, 0.2486, 0.1735], ["Ge", 0.2514, 0.0014, 0.1735], ["Si", 0.9986, 0.7486, 0.1735], ["Ge", 0.2514, 0.5014, 0.1735], ["Si", 0.4986, 0.2486, 0.1735], ["Ge", 0.7514, 0.0014, 0.1735], ["Si", 0.4986, 0.7486, 0.1735], ["Ge", 0.7514, 0.5014, 0.1735], ["Si", 0.1236, 0.1264, 0.1301], ["Si", 0.3764, 0.3736, 0.1301], ["Si", 0.1236, 0.6264, 0.1301], ["Si", 0.3764, 0.8736, 0.1301], ["Si", 0.6236, 0.1264, 0.1301], ["Si", 0.8764, 0.3736, 0.1301], ["Si", 0.6236, 0.6264, 0.1301], ["Si", 0.8764, 0.8736, 0.1301], ["Si", 0.0033, 0.9965, 0.0878], ["Si", 0.2545, 0.2442, 0.0874], ["Si", 0.0031, 0.4949, 0.0853], ["Si", 0.2537, 0.7467, 0.0887], ["Si", 0.5064, 0.9946, 0.0878], ["Si", 0.7492, 0.2519, 0.0888], ["Si", 0.5026, 0.4991, 0.0867], ["Si", 0.7565, 0.7434, 0.0854], ["Ge", 0.1262, 0.3564, 0.0418], ["Si", 0.3884, 0.1258, 0.0464], ["Ge", 0.1315, 0.8713, 0.0444], ["Si", 0.3758, 0.6226, 0.0454], ["Ge", 0.629, 0.3751, 0.0423], ["Si", 0.8758, 0.1245, 0.0494], ["Ge", 0.6249, 0.8621, 0.0419], ["Si", 0.8837, 0.623, 0.0402], ["Si", 0.9817, 0.2412, 0.0008], ["Ge", 0.2885, 0.9785, 0.002], ["Si", 0.037, 0.7249, 0.001], ["Ge", 0.2402, 0.5038, 0.0], ["Si", 0.5216, 0.231, 0.0011], ["Ge", 0.7351, 0.0229, 0.003], ["Si", 0.4812, 0.7534, 0.9998], ["Ge", 0.781, 0.4718, 0.9941], ["O", 0.0058, 0.149, 0.9618], ["O", 0.1292, 0.618, 0.9881], ["O", 0.8054, 0.8038, 0.6534], ["O", 0.4736, 0.4725, 0.8947], ["O", 0.6305, 0.9236, 0.5418], ["O", 0.8447, 0.44, 0.5516], ["O", 0.2264, 0.1663, 0.6006], ["Al", 0.7496, 0.825, 0.5302], ["O", 0.5939, 0.1584, 0.6967], ["O", 0.1445, 0.0599, 0.7179], ["O", 0.5456, 0.6683, 0.965], ["Ta", 0.0688, 0.5566, 0.8428], ["Al", 0.2429, 0.7291, 0.5351], ["O", 0.8963, 0.896, 0.7853], ["O", 0.6207, 0.4906, 0.5994], ["O", 0.9785, 0.9498, 0.4665], ["Al", 0.9848, 0.3314, 0.686], ["O", 0.4409, 0.125, 0.5491], ["O", 0.1265, 0.6526, 0.8935], ["Ta", 0.6958, 0.2163, 0.8239], ["O", 0.1128, 0.6226, 0.4444], ["Ta", 0.2508, 0.9217, 0.7273], ["Ta", 0.2913, 0.4145, 0.513], ["O", 0.4603, 0.9547, 0.6078], ["O", 0.1549, 0.4113, 0.8405], ["O", 0.0311, 0.5817, 0.785], ["Ta", 0.901, 0.6399, 0.6736], ["O", 0.6163, 0.6171, 0.4494], ["Al", 0.3583, 0.7515, 0.7891], ["Ta", 0.6556, 0.6108, 0.7683], ["O", 0.9442, 0.6133, 0.608], ["O", 0.7454, 0.084, 0.7867], ["O", 0.5372, 0.8997, 0.6824], ["O", 0.2846, 0.2799, 0.4729], ["O", 0.6936, 0.0319, 0.6421], ["O", 0.7691, 0.5207, 0.737], ["Al", 0.7351, 0.7325, 0.8591], ["Ta", 0.8927, 0.1111, 0.9131], ["Al", 0.373, 0.2154, 0.5891], ["Ta", 0.247, 0.0426, 0.8932], ["Al", 0.3807, 0.3638, 0.9227], ["O", 0.9101, 0.2798, 0.9036], ["O", 0.3049, 0.909, 0.7915], ["O", 0.7594, 0.4887, 0.9396], ["O", 0.4583, 0.9685, 0.4799], ["Al", 0.5216, 0.7915, 0.7259], ["O", 0.4601, 0.1883, 0.6348], ["Al", 0.2621, 0.7302, 0.8758], ["Ta", 0.7262, 0.9183, 0.7898], ["O", 0.8496, 0.7456, 0.896], ["Al", 0.591, 0.4795, 0.857], ["O", 0.8925, 0.353, 0.9892], ["O", 0.9749, 0.9729, 0.8903], ["O", 0.7014, 0.3654, 0.8635], ["O", 0.1124, 0.381, 0.5185], ["O", 0.8422, 0.9992, 0.6974], ["Ta", 0.2263, 0.2068, 0.7377], ["Ta", 0.0607, 0.1461, 0.5978], ["Al", 0.2144, 0.2678, 0.8476], ["O", 0.235, 0.707, 0.6095], ["O", 0.582, 0.4957, 0.8017], ["O", 0.6293, 0.6267, 0.8761], ["O", 0.7516, 0.5717, 0.6517], ["O", 0.9236, 0.507, 0.8653], ["O", 0.6331, 0.1199, 0.4514], ["Ta", 0.0328, 0.9019, 0.5205], ["O", 0.1928, 0.8783, 0.8859], ["Ta", 0.4702, 0.9641, 0.5407], ["O", 0.9759, 0.4915, 0.6826], ["O", 0.2641, 0.6736, 0.8235], ["O", 0.1322, 0.1368, 0.8653], ["Ta", 0.9899, 0.753, 0.7762], ["O", 0.2695, 0.2057, 0.797], ["Al", 0.4875, 0.2857, 0.6804], ["O", 0.431, 0.431, 0.6518], ["O", 0.3563, 0.353, 0.5611], ["Ta", 0.3682, 0.8095, 0.6245], ["Ta", 0.7763, 0.5573, 0.5884], ["Al", 0.7066, 0.899, 0.6815], ["O", 0.091, 0.3007, 0.7259], ["O", 0.691, 0.8795, 0.8451], ["O", 0.0181, 0.2612, 0.6383], ["O", 0.2675, 0.5793, 0.5259], ["O", 0.8321, 0.2719, 0.6957], ["O", 0.4662, 0.2879, 0.9597], ["Ta", 0.9418, 0.3467, 0.5147], ["Ta", 0.0048, 0.8048, 0.8978], ["O", 0.2824, 0.894, 0.6676], ["O", 0.9636, 0.2138, 0.5529], ["O", 0.3998, 0.73, 0.8974], ["O", 0.4333, 0.4675, 0.4785], ["O", 0.2853, 0.4631, 0.9496], ["O", 0.9022, 0.7145, 0.7261], ["Al", 0.7522, 0.1321, 0.6834], ["O", 0.529, 0.1895, 0.8165], ["O", 0.7448, 0.3122, 0.7789], ["O", 0.3589, 0.8263, 0.556], ["O", 0.6859, 0.8298, 0.7358], ["O", 0.8847, 0.8948, 0.5462], ["O", 0.3505, 0.2835, 0.7106], ["O", 0.0089, 0.7988, 0.9576], ["O", 0.9404, 0.4673, 0.4694], ["O", 0.731, 0.6895, 0.5588], ["O", 0.6081, 0.3933, 0.6949], ["Al", 0.535, 0.0484, 0.6512], ["O", 0.121, 0.821, 0.7472], ["O", 0.0164, 0.7516, 0.8368], ["O", 0.3895, 0.8606, 0.9832], ["O", 0.8261, 0.2563, 0.4794], ["O", 0.3593, 0.7737, 0.7313], ["O", 0.0282, 0.7737, 0.6564], ["O", 0.3607, 0.0626, 0.739], ["O", 0.5437, 0.9642, 0.782], ["Al", 0.7365, 0.3672, 0.7278], ["O", 0.2565, 0.0485, 0.9518], ["Ta", 0.4177, 0.0564, 0.7994], ["Al", 0.9307, 0.9103, 0.6595], ["Al", 0.0746, 0.712, 0.607], ["O", 0.5674, 0.6363, 0.7107], ["O", 0.0886, 0.7582, 0.553], ["O", 0.7681, 0.7835, 0.4783], ["Al", 0.5048, 0.6291, 0.9138], ["O", 0.6175, 0.1262, 0.9888], ["O", 0.0036, 0.0062, 0.6247], ["O", 0.7701, 0.126, 0.8687], ["O", 0.4785, 0.6872, 0.6357], ["O", 0.1231, 0.1244, 0.442], ["O", 0.3837, 0.0268, 0.8585], ["O", 0.5179, 0.7285, 0.783], ["O", 0.3184, 0.2545, 0.8886], ["Al", 0.8294, 0.4125, 0.8976], ["O", 0.7949, 0.0234, 0.9507], ["Ta", 0.5571, 0.5342, 0.6564], ["O", 0.7706, 0.6899, 0.8047], ["O", 0.1097, 0.0249, 0.5452], ["O", 0.2038, 0.805, 0.4855]]}, "structure_after_r2scan": {"lattice_angstrom": [[10.99, 0.0, 0.0], [0.0, 10.99, 0.0], [0.0, 0.0, 31.677]], "sites_fractional": [["Si", 0.0215, 0.0287, 0.4252], ["Si", 0.2265, 0.2283, 0.4302], ["Si", 0.0068, 0.5257, 0.4283], ["Si", 0.2021, 0.7383, 0.437], ["Si", 0.52, 0.0274, 0.4364], ["Si", 0.737, 0.2212, 0.438], ["Si", 0.5052, 0.5236, 0.438], ["Si", 0.7162, 0.7234, 0.4357], ["Ge", 0.1185, 0.3759, 0.3901], ["Si", 0.3788, 0.1289, 0.3916], ["Ge", 0.1201, 0.8757, 0.3871], ["Si", 0.3678, 0.637, 0.3963], ["Ge", 0.6197, 0.3733, 0.398], ["Si", 0.8694, 0.1297, 0.3889], ["Ge", 0.6157, 0.8733, 0.3939], ["Si", 0.8645, 0.6331, 0.3899], ["Si", 0.9962, 0.2507, 0.3458], ["Ge", 0.2571, 0.0014, 0.3463], ["Si", 0.9935, 0.7486, 0.3455], ["Ge", 0.2528, 0.5044, 0.3483], ["Si", 0.5014, 0.2525, 0.3481], ["Ge", 0.7475, 0.9957, 0.3473], ["Si", 0.493, 0.7503, 0.3483], ["Ge", 0.7463, 0.4955, 0.3482], ["Si", 0.1236, 0.1264, 0.3036], ["Si", 0.3764, 0.3736, 0.3036], ["Si", 0.1236, 0.6264, 0.3036], ["Si", 0.3764, 0.8736, 0.3036], ["Si", 0.6236, 0.1264, 0.3036], ["Si", 0.8764, 0.3736, 0.3036], ["Si", 0.6236, 0.6264, 0.3036], ["Si", 0.8764, 0.8736, 0.3036], ["Si", 0.9986, 0.0014, 0.2612], ["Si", 0.2514, 0.2486, 0.2612], ["Si", 0.9986, 0.5014, 0.2612], ["Si", 0.2514, 0.7486, 0.2612], ["Si", 0.4986, 0.0014, 0.2612], ["Si", 0.7514, 0.2486, 0.2612], ["Si", 0.4986, 0.5014, 0.2612], ["Si", 0.7514, 0.7486, 0.2612], ["Ge", 0.1236, 0.3736, 0.2178], ["Si", 0.3764, 0.1264, 0.2178], ["Ge", 0.1236, 0.8736, 0.2178], ["Si", 0.3764, 0.6264, 0.2178], ["Ge", 0.6236, 0.3736, 0.2178], ["Si", 0.8764, 0.1264, 0.2178], ["Ge", 0.6236, 0.8736, 0.2178], ["Si", 0.8764, 0.6264, 0.2178], ["Si", 0.9986, 0.2486, 0.1735], ["Ge", 0.2514, 0.0014, 0.1735], ["Si", 0.9986, 0.7486, 0.1735], ["Ge", 0.2514, 0.5014, 0.1735], ["Si", 0.4986, 0.2486, 0.1735], ["Ge", 0.7514, 0.0014, 0.1735], ["Si", 0.4986, 0.7486, 0.1735], ["Ge", 0.7514, 0.5014, 0.1735], ["Si", 0.1236, 0.1264, 0.1301], ["Si", 0.3764, 0.3736, 0.1301], ["Si", 0.1236, 0.6264, 0.1301], ["Si", 0.3764, 0.8736, 0.1301], ["Si", 0.6236, 0.1264, 0.1301], ["Si", 0.8764, 0.3736, 0.1301], ["Si", 0.6236, 0.6264, 0.1301], ["Si", 0.8764, 0.8736, 0.1301], ["Si", 0.0008, 0.9985, 0.0879], ["Si", 0.2526, 0.246, 0.088], ["Si", 0.0022, 0.4958, 0.0857], ["Si", 0.2512, 0.7491, 0.0889], ["Si", 0.5082, 0.9943, 0.0872], ["Si", 0.7479, 0.2534, 0.0882], ["Si", 0.5019, 0.4997, 0.087], ["Si", 0.7546, 0.7462, 0.0852], ["Ge", 0.1281, 0.3619, 0.0418], ["Si", 0.3853, 0.1262, 0.0477], ["Ge", 0.1271, 0.8739, 0.0441], ["Si", 0.3756, 0.6256, 0.0465], ["Ge", 0.6249, 0.3762, 0.041], ["Si", 0.877, 0.1284, 0.0484], ["Ge", 0.6294, 0.8663, 0.0388], ["Si", 0.8809, 0.6236, 0.041], ["Si", 0.9831, 0.2499, 0.0017], ["Ge", 0.288, 0.9778, 0.0045], ["Si", 0.0322, 0.7255, 0.0022], ["Ge", 0.2399, 0.5122, 0.0013], ["Si", 0.5141, 0.2299, 0.0018], ["Ge", 0.7372, 0.0353, 0.0004], ["Si", 0.4786, 0.7547, 0.0006], ["Ge", 0.7788, 0.4754, 0.9949], ["O", 0.0172, 0.1655, 0.9606], ["O", 0.127, 0.623, 0.9875], ["O", 0.7944, 0.8062, 0.6538], ["O", 0.463, 0.4684, 0.8943], ["O", 0.624, 0.9212, 0.5418], ["O", 0.8447, 0.4426, 0.5521], ["O", 0.221, 0.1656, 0.6003], ["Al", 0.7463, 0.827, 0.5295], ["O", 0.5849, 0.1616, 0.6967], ["O", 0.1402, 0.0745, 0.7173], ["O", 0.5337, 0.668, 0.9642], ["Ta", 0.0582, 0.5677, 0.8417], ["Al", 0.2379, 0.7307, 0.5343], ["O", 0.8794, 0.9016, 0.7855], ["O", 0.6143, 0.4927, 0.5989], ["O", 0.9746, 0.9564, 0.4674], ["Al", 0.9776, 0.3349, 0.6849], ["O", 0.4402, 0.1264, 0.5492], ["O", 0.1139, 0.6598, 0.8932], ["Ta", 0.6959, 0.2211, 0.8222], ["O", 0.1112, 0.6218, 0.4453], ["Ta", 0.2441, 0.9348, 0.7277], ["Ta", 0.2901, 0.4173, 0.5129], ["O", 0.4535, 0.9594, 0.6074], ["O", 0.1417, 0.4201, 0.8414], ["O", 0.0226, 0.5944, 0.7837], ["Ta", 0.8909, 0.6444, 0.6741], ["O", 0.6156, 0.6197, 0.4509], ["Al", 0.3443, 0.7595, 0.7892], ["Ta", 0.6401, 0.6117, 0.7684], ["O", 0.936, 0.6188, 0.609], ["O", 0.7243, 0.0843, 0.7837], ["O", 0.5245, 0.9008, 0.6817], ["O", 0.2833, 0.2829, 0.4732], ["O", 0.6837, 0.0337, 0.6428], ["O", 0.7579, 0.5263, 0.7372], ["Al", 0.7188, 0.7356, 0.8598], ["Ta", 0.9106, 0.1324, 0.9112], ["Al", 0.3672, 0.2153, 0.5882], ["Ta", 0.232, 0.0523, 0.8965], ["Al", 0.3702, 0.3635, 0.924], ["O", 0.9113, 0.3011, 0.9029], ["O", 0.2923, 0.9166, 0.7918], ["O", 0.754, 0.4955, 0.9403], ["O", 0.4546, 0.9701, 0.4795], ["Al", 0.5074, 0.7905, 0.7247], ["O", 0.4504, 0.1917, 0.6353], ["Al", 0.2485, 0.7396, 0.8763], ["Ta", 0.708, 0.9188, 0.7904], ["O", 0.834, 0.7492, 0.8963], ["Al", 0.5788, 0.4786, 0.8565], ["O", 0.8905, 0.3574, 0.9889], ["O", 0.9635, 0.9725, 0.8922], ["O", 0.6951, 0.3709, 0.8626], ["O", 0.1094, 0.3845, 0.5182], ["O", 0.8315, 0.0003, 0.698], ["Ta", 0.2178, 0.2189, 0.7395], ["Ta", 0.0547, 0.1476, 0.5973], ["Al", 0.1912, 0.2739, 0.8505], ["O", 0.2262, 0.7142, 0.6148], ["O", 0.5692, 0.4932, 0.801], ["O", 0.615, 0.6261, 0.8757], ["O", 0.7429, 0.5752, 0.6514], ["O", 0.9103, 0.5217, 0.863], ["O", 0.631, 0.1203, 0.4518], ["Ta", 0.0297, 0.9008, 0.52], ["O", 0.1816, 0.8869, 0.888], ["Ta", 0.4645, 0.9648, 0.54], ["O", 0.9645, 0.495, 0.6829], ["O", 0.2467, 0.6837, 0.8233], ["O", 0.1037, 0.1478, 0.8721], ["Ta", 0.9816, 0.7661, 0.7759], ["O", 0.2486, 0.211, 0.8002], ["Al", 0.4792, 0.2896, 0.6807], ["O", 0.4233, 0.4325, 0.6515], ["O", 0.3519, 0.354, 0.5614], ["Ta", 0.3614, 0.8154, 0.6254], ["Ta", 0.7711, 0.5592, 0.5876], ["Al", 0.6948, 0.9011, 0.6815], ["O", 0.0826, 0.3105, 0.7259], ["O", 0.6768, 0.8842, 0.8464], ["O", 0.0143, 0.2651, 0.6376], ["O", 0.266, 0.5813, 0.5276], ["O", 0.8245, 0.2743, 0.6944], ["O", 0.4543, 0.2843, 0.9603], ["Ta", 0.9389, 0.3496, 0.5137], ["Ta", 0.9894, 0.8076, 0.8992], ["O", 0.2776, 0.9063, 0.6683], ["O", 0.9608, 0.2155, 0.5526], ["O", 0.3882, 0.7285, 0.8958], ["O", 0.4328, 0.4717, 0.4792], ["O", 0.2839, 0.471, 0.9504], ["O", 0.8927, 0.7208, 0.7266], ["Al", 0.743, 0.1335, 0.6842], ["O", 0.5239, 0.1922, 0.8184], ["O", 0.7473, 0.3148, 0.7773], ["O", 0.3508, 0.8281, 0.5572], ["O", 0.6694, 0.8333, 0.7358], ["O", 0.8825, 0.8917, 0.5468], ["O", 0.3456, 0.2926, 0.7131], ["O", 0.9959, 0.7985, 0.9588], ["O", 0.9369, 0.4687, 0.4689], ["O", 0.7269, 0.691, 0.5581], ["O", 0.6015, 0.3962, 0.6942], ["Al", 0.5255, 0.052, 0.6507], ["O", 0.1081, 0.84, 0.7461], ["O", 0.0041, 0.7615, 0.8366], ["O", 0.385, 0.8605, 0.984], ["O", 0.8208, 0.2589, 0.4795], ["O", 0.3458, 0.7809, 0.7315], ["O", 0.0174, 0.7788, 0.6571], ["O", 0.3525, 0.075, 0.742], ["O", 0.5266, 0.9649, 0.7858], ["Al", 0.7312, 0.3725, 0.7265], ["O", 0.2558, 0.0493, 0.9537], ["Ta", 0.4069, 0.0659, 0.8024], ["Al", 0.9194, 0.9136, 0.6597], ["Al", 0.0674, 0.7168, 0.6079], ["O", 0.5548, 0.6367, 0.7105], ["O", 0.0871, 0.7579, 0.5542], ["O", 0.7689, 0.7853, 0.4779], ["Al", 0.4901, 0.6264, 0.9138], ["O", 0.6068, 0.1228, 0.9885], ["O", 0.9909, 0.0116, 0.6251], ["O", 0.7936, 0.1417, 0.8614], ["O", 0.4701, 0.6894, 0.6357], ["O", 0.1222, 0.1268, 0.4432], ["O", 0.366, 0.0347, 0.8605], ["O", 0.5028, 0.7286, 0.7825], ["O", 0.2979, 0.2555, 0.8907], ["Al", 0.8203, 0.4259, 0.8966], ["O", 0.7969, 0.0636, 0.9475], ["Ta", 0.5487, 0.5366, 0.6547], ["O", 0.7506, 0.6958, 0.805], ["O", 0.1045, 0.0223, 0.5465], ["O", 0.1968, 0.806, 0.4854]]}, "definitions": "The barrier for holes is the channel's valence edge less the insulator's, and that for electrons is the insulator's conduction edge less the channel's. By our own rule, the glass's valence edge passes over one filled level for every 20 anions, which in oxides usually puts it 0.2 to 0.7 eV under the highest, and with nitrogen can put it further. Its conduction edge passes over up to as many empty levels that are spread over fewer than ten atoms.", "run_times": ["r²SCAN and HSE06 on the channel's crystal in our DFT code (8 atoms): 120 s on 16 vCPUs (Intel Xeon).", "melt, quench and vibrations of the glass with PET-MAD, 6 runs (108 atoms): 1,697 to 1,790 s each on 4 vCPUs (AMD EPYC).", "r²SCAN relaxation of the glass in our DFT code, 6 runs (108 atoms): 125 to 575 s each on 16 vCPUs (AMD EPYC).", "levels of the glass in our DFT code, once with HSE06 and twice with dielectric-dependent PBE0, 6 runs (108 atoms): 189 to 618 s each on 16 vCPUs (AMD EPYC, Intel Xeon).", "melt and quench of the insulator on the channel with PET-MAD, 10 runs (224 atoms): 585 to 1,493 s each on 16 vCPUs (AMD EPYC, Intel Xeon).", "r²SCAN relaxation of the stack in our DFT code, 10 runs (224 atoms): 137 to 321 s each on 16 vCPUs (AMD EPYC, Intel Xeon)."]}